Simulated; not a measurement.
{"formula": "Ba4SrIr3O12", "space_group": "C2/m", "property": "electric field gradients and quadrupole couplings", "method": {"name": "r²SCAN", "program": "dft", "known_error": "These runs use the DFT code's usual PAW data, as the ground state did."}, "notes": ["The gradients are for atoms at rest. Vzz is the tensor's principal value of largest size. A coupling is the size of eQVzz/h, for the isotope's tabulated quadrupole moment Q (Stone, IAEA, INDC(NDS)-0833, 2021). A site's number counts its element's sites in the structure's order.", "Spin–orbit coupling is left out, which can move the gradients at and beside Ir. In our tests it moved some heavy elements' by next to nothing, and Bi's in Bi₂Se₃ by over half.", "The gradients are those of the magnetic state, whose order, uneven filling of the orbitals or slight distortion can give a site a gradient or an asymmetry that the structure's symmetry forbids. Where it makes a site's atoms differ, the largest is given. An NQR line leaves out the hyperfine field of that order, which would split it.", "The gradient at Ir depends on how its open d shell is filled, which spin–orbit coupling, left out here, can change. In our tests on four salts of Fe with nearly degenerate d orbitals, the splittings were mostly 1.6 to 3 times too large.", "The remaining notes are on the crystal's structure and ground state.", "Without a U, r²SCAN can turn an insulating oxide or halide with moments into a metal.", "The magnetic orders were compared without spin–orbit coupling, which is strong on Ir, and can change which is lowest.", "r²SCAN can give a metal moments that are too large, or that the real one lacks, and can choose the wrong order."], "caution": "Some of these results are doubtful; see the notes after them.", "structure": {"cell": {"a": 10.307, "b": 5.952, "c": 10.828, "beta": 112.51}, "sites": [["Ba", "4i", 0.1288, 0, 0.3869], ["Ba", "4i", 0.2741, 0, 0.8498], ["Sr", "2a", 0, 0, 0], ["Ir", "2d", 0, 0.5, 0.5], ["Ir", "4i", 0.4344, 0, 0.2467], ["O", "4i", 0.2525, 0, 0.1097], ["O", "4i", 0.373, 0, 0.603], ["O", "8j", 0.0049, 0.267, 0.841], ["O", "8j", 0.1147, 0.2682, 0.6364]], "relaxed_in": "r²SCAN", "starting_structure": "a guess, made by putting other elements into another crystal's structure, and relaxing or resizing it with learned potentials"}, "values": {"sites": {"Ba1": {"Vzz_1e21_V_per_m2": 7.66, "asymmetry": 0.97, "isotope": "137Ba", "quadrupole_coupling_size_MHz": 43.7, "highest_NQR_line_MHz": 25.1}, "Ba2": {"Vzz_1e21_V_per_m2": 3.16, "asymmetry": 0.59, "isotope": "137Ba", "quadrupole_coupling_size_MHz": 18.0, "highest_NQR_line_MHz": 9.53}, "Sr": {"Vzz_1e21_V_per_m2": -3.98, "asymmetry": 0.54, "isotope": "87Sr", "quadrupole_coupling_size_MHz": 29.4, "highest_NQR_line_MHz": 4.78}, "Ir1": {"Vzz_1e21_V_per_m2": 25.8, "asymmetry": 0.12, "Vzz_axis": "at 54° to its shortest bond (to O)", "isotope": "191Ir", "quadrupole_coupling_size_MHz": 509, "highest_NQR_line_MHz": 255}, "Ir2": {"Vzz_1e21_V_per_m2": -12.2, "asymmetry": 0.27, "Vzz_axis": "at 72° to its shortest bond (to O)", "isotope": "191Ir", "quadrupole_coupling_size_MHz": 241, "highest_NQR_line_MHz": 122}, "O1": {"Vzz_1e21_V_per_m2": 7.24, "asymmetry": 0.7, "isotope": "17O", "quadrupole_coupling_size_MHz": 4.48, "highest_NQR_line_MHz": 1.25}, "O2": {"Vzz_1e21_V_per_m2": -7.51, "asymmetry": 0.25, "isotope": "17O", "quadrupole_coupling_size_MHz": 4.65, "highest_NQR_line_MHz": 1.38}, "O3": {"Vzz_1e21_V_per_m2": 8.5, "asymmetry": 0.11, "isotope": "17O", "quadrupole_coupling_size_MHz": 5.26, "highest_NQR_line_MHz": 1.57}, "O4": {"Vzz_1e21_V_per_m2": -8.73, "asymmetry": 0.23, "isotope": "17O", "quadrupole_coupling_size_MHz": 5.4, "highest_NQR_line_MHz": 1.6}}}, "ground_state": {"method": "r²SCAN", "program": "dft", "energy_above_hull_meV_per_atom": 5, "magnetic_order": "antiferromagnetic"}, "notes_on_the_results": {"notes": ["By Löwdin's projections in the DFT code, Ir1's d orbitals hold 7.10 electrons, and dxy + dx²−y² − (dxz + dyz)/2 − dz² is +0.42, with z along the axis of Vzz; Ir2's d orbitals hold 6.80 electrons, and dxy + dx²−y² − (dxz + dyz)/2 − dz² is −0.17, with z along the axis of Vzz. These counts move charge from anions to cations, so they compare only between sites with like neighbours, and to about 0.03 electron. A positive imbalance makes Vzz more positive, but uneven p orbitals, which aren't counted, often outweigh it.", "The gradient at Ir1 and Ir2 is less sure than the known error says.", "At Ba1, Ba2, Sr, O1, O2, O3 and O4, a coarser mesh of k-points may change the gradient by up to a quarter, or by 0.04 × 10²¹ V/m² where it is small.", "Where the asymmetry is near 1, Vzz's sign and axis say little.", "The remaining notes are on the crystal's structure and ground state.", "The ground state's Fermi level lies about 0.3 eV below a gap of about 0.3 eV, with 6 holes between them for every 40 atoms.", "Spin–orbit coupling takes the ground state's density of states at the Fermi level from 0.34 to 0.45 per eV per atom."]}, "run_times": {"this_property": ["r²SCAN single point with electric field gradients (40 atoms, 160 k-points, spin-polarised): 4.8 min on 16 vCPUs (Intel Xeon).", "r²SCAN single point with electric field gradients on a coarser k-mesh as a check (40 atoms, 80 k-points, spin-polarised): 76 s on 16 vCPUs (Intel Xeon).", "r²SCAN single point (40 atoms, 162 k-points, spin-polarised): 4.0 min on 16 vCPUs (AMD EPYC).", "Together these used 2.7 vCPU-hours."]}}